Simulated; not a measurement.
{"formula": "NaCaSiO3(OH)", "space_group": "P2_1", "property": "point defect", "of": {"defect": "Ca on Na's site"}, "method": {"name": "r²SCAN supercell at one k-point, searched from several starting structures in PBEsol, relaxed in VASP, given its energies by single points in our DFT code, corrected for its size, and set against HSE06's band edges", "program": "VASP 6.6.1 for the supercells' structures, with our DFT code for their energies, our DFT code for the band edges and the permittivity, and pydefect 0.10.1 for the correction", "known_error": "This sort of defect wasn't checked systematically, but donors' levels deeper than 0.1 eV were 0.4 eV from measured ones on average, and anion vacancies' 0.6 eV; formation energies were 0.5 eV off for Schottky and Frenkel pairs, nearly all in halides, and a like calculation of neutral oxygen vacancies was 0.8 eV off. All those tests but the oxygen vacancies' had VASP's energies for the supercells, and not our DFT code's. The cells weren't relaxed again in our DFT code, which would usually change the energies only slightly."}, "notes": ["Charges from +1 to −1 were calculated, in a supercell of 96 atoms whose images lie 9.8 Å apart. There, at one mean-value k-point, away from Γ, VASP relaxed eleven defect structures with PBEsol, and then, with r²SCAN, the best at each charge that the defect held. A relaxation stops, often at its first step in the second functional, once it is predicted to gain under 4 meV more in the first or 8 meV in the second, and that gain is counted. One that runs out of steps may have up to 50 meV left. The size correction (after Kumagai and Oba) uses a static permittivity of 6.8 to 12.1 by axis.", "This Ca has its usual valence at a charge of +1, so at −1 the last electrons may be trapped on the host's atoms beside it. Only the nearest neighbours are listed, so longer bonds may be left out. HSE06 often makes so wide a gap too narrow, by a few tenths of an eV or, in the widest, by over 2 eV, so levels may lie further from one edge or both than is given, and one just inside the true gap may be missed. The edges' error also passes into the formation energies of charged states, and of those with a shallow or localised carrier.", "The remaining notes are on the crystal's structure and ground state.", "The gap in r²SCAN is typically 20 to 30% too narrow, by our tests."], "values": {"host_band_gap_eV": 6.29, "stable_charges": [1, -1], "transition_levels": [{"charges": "+1/-1", "above_valence_band_eV": 4.71, "below_conduction_band_eV": 1.58}], "formation_energy_with_fermi_level_at_valence_band_top_eV": {"+1": -2.28, "-1": 7.13}, "formation_energy_with_fermi_level_in_mid_gap_eV": 0.86, "growth_for_these_energies": {"favours_the_defect": "most", "chemical_potentials_from_elements_at_0_K_eV": {"Ca": -4.69, "Na": -1.72}, "in_equilibrium_with": ["H₂ gas at 1000 K and 1 bar", "solid Ca₂SiO₄ from the Materials Project"]}, "opposite_growth": {"chemical_potentials_from_elements_at_0_K_eV": {"Ca": -5.95, "Na": -2.39}, "in_equilibrium_with": ["O₂ gas at 1000 K and 1 bar", "solid Na₂SiO₃ from the Materials Project", "solid Na₃SiO₃(OH)·5H₂O from the Materials Project", "solid NaCa₂Si₃O₈(OH) from the Materials Project"], "adds_to_formation_energy_eV": 0.58}}, "structure": {"cell": {"a": 5.4, "b": 7.033, "c": 5.453, "beta": 116.46}, "sites": [["Na", "2a", 0.1376, 0, 0.2572], ["Ca", "2a", 0.504, 0.2516, -0.007], ["H", "2a", 0.4603, 0.268, 0.4639], ["Si", "2a", 0.1566, 0.5116, 0.3737], ["O", "2a", 0.1755, 0.0024, 0.802], ["O", "2a", 0.2651, 0.5047, 0.7032], ["O", "2a", 0.2885, 0.6928, 0.2884], ["O", "2a", 0.2888, 0.315, 0.2948]], "relaxed_in": "r²SCAN", "starting_structure": "a measured one from the Crystallography Open Database"}, "ground_state": {"method": "r²SCAN", "program": "our DFT code", "energy_above_hull_meV_per_atom": 0, "magnetic_order": "none"}, "notes_on_the_results": {"notes": ["Aligned by the mean electrostatic potential, HSE06's valence-band top lies 0.78 eV below r²SCAN's, and its conduction-band bottom 0.26 eV above r²SCAN's, whose gap is 5.25 eV with the supercell's settings. Unless it is said below, a deep level stays put while those edges move, so its depth changes by that edge's shift.", "The formation energies and levels are from single points in our DFT code with r²SCAN, at the same k-point, on the structures that VASP relaxed: the perfect cell's and the defect's at charges of +1, 0 and −1. The elements' energies are our DFT code's too, as the chemical potentials are. The structures, the spins and the orbitals that decide which states count are VASP's. So are r²SCAN's own gap and band edges above.", "The level (+1/−1) takes more than one electron at once (negative U), and there the charge 0 lies 1.49 eV higher by a hydrogen-like estimate.", "At a charge of +1, it has 5 O at 2.27 to 2.58 Å and 2 H at 2.48 to 2.60 Å, where Na had 4 O at 2.28 to 2.58 Å and 2 H at 2.47 to 2.60 Å. At a charge of −1, it has 1 H at 2.04 Å and 4 O at 2.31 to 2.44 Å, where Na had 4 O at 2.28 to 2.58 Å and 2 H at 2.47 to 2.60 Å (of which 1 H is now 2.84 Å away), and one H atom has moved 2.0 Å off its site.", "At a charge of −1 each of the search's usual starting structures that settled in PBEsol left the extra electrons in its conduction band, which lies too low, or just below it, in an orbital that reaches far from the defect. In the perfect supercell, the best of nine other k-points puts the lowest empty level 0.66 eV higher than the usual one does. So four distorted starting structures were relaxed again at that k-point, whose total energies can't be set against the usual one's. The lowest structure that kept those electrons localised was relaxed in r²SCAN at the usual k-point, and kept them there too. Their orbital's largest share, 39%, is on one H. That H was a proton on one of the host's O atoms. It has left it and taken both electrons, and is now a hydride ion. So the charge of −1 sets in at the Fermi level at which the host is chemically reduced beside the defect, and not at that of an orbital in the gap. The change of zero-point energy is left out, and no barrier was calculated, so the unreacted donor may persist. The hydride may also go on to form H₂ with a second proton, which wasn't calculated, and would make the level deeper.", "H₂ and O₂ are taken as no richer than at 1000 K and 1 bar, and all else is at 0 K. With the Fermi level less than 2.28 eV above the valence-band top its energy is below zero, so it would form until it had pushed the Fermi level back."]}, "run_times": {"this_property": ["Our DFT code, r²SCAN single point (16 atoms, 48 k-points): 11 s on 4 vCPUs (Intel Xeon Platinum 8488C).", "Our DFT code, HSE06 single point with band energies (16 atoms, 32 k-points, bands at 1 k-point): 38 s on 16 vCPUs (AMD EPYC).", "Our DFT code, r²SCAN single point with band energies (16 atoms, 96 k-points, bands at 4 k-points): 22 s on 4 vCPUs (AMD EPYC).", "Our DFT code, r²SCAN DFPT Γ-point phonons, permittivity and Born charges with their ground state (16 atoms, 48 k-points, further k-points of its own for the field's response): 29 s on 16 vCPUs (AMD EPYC).", "pydefect, finite-size charge corrections, 9 runs: 2 to 3 s each on 4 vCPUs (AMD EPYC), summing to 21 s.", "pydefect, finite-size charge corrections, 2 runs: 3 to 5 s each on 16 vCPUs (AMD EPYC).", "Our DFT code, r²SCAN single point, 4 runs (96 atoms, 1 k-point): from 28 s (charged cell) to 71 s (spin-polarised) on 4 vCPUs (Intel Xeon), summing to 3.1 min.", "Its runs, timed or not, include those on the perfect crystal, and any on an element, but not those behind its hull of competing phases."]}}